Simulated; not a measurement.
{"formula": "LaCu2As2O4Te2", "space_group": "C2/m", "property": "plasma frequency and Fermi velocity", "method": {"name": "r²SCAN", "program": "The DFT code and BoltzTraP2 26.3.1", "known_error": "In our tests on 28 metals, its plasma frequencies missed the measured ones by 13% in the median and were mostly too high, most of all in the magnets Fe and FeSn, at 1.7 and 2.6 times the measured."}, "notes": ["BoltzTraP2 interpolated the bands from 771 irreducible k-points. The sums over the Fermi surface are at 300 K, without spin–orbit coupling. The plasma frequency is Drude's, unscreened. All electrons are taken to have one mean free path λ, which isn't calculated. Correlations that make electrons heavier are left out."], "caution": "Some of these results are doubtful; see the notes after them.", "structure": {"cell": {"a": 5.875, "b": 5.88, "c": 12.494, "beta": 97.83}, "sites": [["La", "2a", 0, 0, 0], ["Cu", "4h", 0, 0.2781, 0.5], ["As", "4i", 0.4678, 0, 0.1902], ["O", "8j", 0.1668, 0.2816, 0.8875], ["Te", "4i", 0.1929, 0, 0.3734]], "relaxed_in": "r²SCAN", "starting_structure": "a calculated one from the Alexandria database"}, "values": {"plasma_frequency_eV": 1.9, "rms_fermi_velocity_1e5_m_per_s": 3.86, "resistivity_times_mean_free_path_1e-16_ohm_m2": 53.4, "lowest_plasma_frequency_eV": 0.11, "highest_plasma_frequency_eV": 2.46, "resistivity_times_mean_free_path_along_best_axis_1e-16_ohm_m2": 31.3, "resistivity_times_mean_free_path_along_worst_axis_1e-16_ohm_m2": null}, "ground_state": {"method": "r²SCAN", "program": "dft", "energy_above_hull_meV_per_atom": 79, "magnetic_order": "none"}, "notes_on_the_results": {"notes": ["The plasma frequency is 2.46 eV along b, 2.19 along a and 0.11 normal to the ab plane, with a root mean square of 1.90. On their own k-mesh, these sums have 0.18 states per eV and atom at the Fermi level.", "The resistivity times λ is 31.3 × 10⁻¹⁶ Ω m² along b, 41.5 along a and 13000 normal to the ab plane, with a harmonic mean of 53.4. A product of over 999 isn't given as a value, since it is only rough, and the k-mesh's noise can make it far too low.", "A plasma frequency under 0.2 eV may be mostly the k-mesh's noise.", "The remaining notes are on the crystal's structure and ground state.", "The ground state's Fermi level lies about 0.6 eV below a gap of about 0.7 eV, with 1 hole between them for every 11 atoms."]}, "run_times": {"this_property": ["r²SCAN single point with band energies, 5 runs (11 atoms, 256 k-points): from 15 s (bands at 113 k-points) to 29 s (bands at 320 k-points) on 16 vCPUs, summing to 1.8 min.", "BoltzTraP2, band interpolation and Boltzmann transport, 3 runs (11 atoms, 3 bands): from 3 s (113 irreducible k-points) to 4 s (771 irreducible k-points) on 4 vCPUs, summing to 10 s.", "Together these used 30 vCPU-minutes."]}}